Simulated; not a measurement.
{"formula": "Sb2S3", "space_group": "Pnma", "property": "relaxed structure and ground state", "method": {"name": "PBE", "program": "dft", "in_general": "The crystal is relaxed with density functional theory in a plane-wave PAW code, using PBE, a GGA functional, with spin. DFT starts from a learned potential's guess (PET-MAD or PET-OMat) where that lies near the starting structure, and from the starting structure too where the guess goes far. A few collinear magnetic orders are tried wherever a moment survives, and the relaxation keeps the starting symmetry unless such an order lowers it. All this is at 0 K, for perfectly ordered crystals, without zero-point energy, spin–orbit coupling, a Hubbard U or long-range dispersion forces."}, "values": {"volume_Å3_per_atom": 26.62, "density_g_per_cm3": 4.24, "formation_energy_eV_per_atom": -0.264, "band_gap_eV": 1.3, "least_direct_gap_eV": 1.36, "magnetic_order": "none"}, "structure": {"cell": {"a": 12.226, "b": 3.873, "c": 11.242}, "sites": [["Sb", "4c", 0.0351, 0.25, 0.1714], ["Sb", "4c", 0.3602, 0.25, 0.9667], ["S", "4c", 0.0447, 0.25, 0.6248], ["S", "4c", 0.1983, 0.25, 0.3126], ["S", "4c", 0.3761, 0.25, 0.5568]], "relaxed_in": "PBE", "starting_structure": "a measured one from the Crystallography Open Database", "before_relaxation": {"space_group": "Pnma", "cell": {"a": 11.314, "b": 3.837, "c": 11.234}, "sites": [["Sb", "4c", 0.0294, 0.25, 0.174], ["Sb", "4c", 0.3506, 0.25, 0.964], ["S", "4c", 0.0498, 0.25, 0.623], ["S", "4c", 0.2078, 0.25, 0.3081], ["S", "4c", 0.3751, 0.25, 0.5612]]}}, "measured": ["Measured at 293 K: a = 11.314 Å, b = 3.837 Å and c = 11.234 Å (Kyono et al., Physics and Chemistry of Minerals, 2002; COD 9007051). The relaxed volume is 9.2% larger. In the measured cell, the relaxed fractional coordinates put every atom within 0.12 Å of its measured place."], "notes_on_the_results": {"notes": ["Relaxed Sb₂S₃: space group Pnma, 20 atoms in the primitive cell, 26.62 Å³ per atom, 4.24 g/cm³", "Neighbours: Sb1 has 6 S (3 at 2.55 to 2.57 and 3 at 3.15 to 3.22 Å) [SbS₃ trigonal pyramid]. Sb2 has 5 S (1 at 2.48, 2 at 2.70 and 2 at 2.87 Å). S1 has 5 Sb (1 at 2.48, 2 at 2.87 and 2 at 3.15 Å). S2 has 3 Sb (1 at 2.55 and 2 at 2.70 Å). S3 has 3 Sb (2 at 2.57 and 1 at 3.22 Å, the nearest two 98° apart). The shortest Sb–Sb distance is 3.87 Å.", "The strongest bonds, judged by their lengths, form chains, and the shortest contact between those is Sb–S at 3.22 Å.", "Formation energy: −0.264 eV per atom, from rhombohedral Sb (space group R-3m) and orthorhombic S₈ (space group Fddd).", "Magnetism: no moments survive from a start with parallel spins.", "Band gap (PBE): 1.30 eV, indirect, from a point near k = (0.33, 0, 0.17) to a point near k = (0, 0, 0.39). At their nearest, the two edges' k-points lie 0.21 Å⁻¹ apart. The least direct gap is 1.36 eV, at a point near k = (0, 0, 0.27). Here k is in the reciprocal axes of the conventional cell."]}, "run_times": {"this_calculation": ["PBE single point (20 atoms, 20 k-points, spin-polarised): 23 s on 4 vCPUs (Intel Xeon).", "PBE relaxation (20 atoms, 20 k-points, 10 steps): 1.7 min on 4 vCPUs (Intel Xeon).", "PBE relaxation (20 atoms, 84 k-points, 2 steps): 13 s on 16 vCPUs (Intel Xeon).", "PBE single point with band energies, 2 runs (20 atoms, 20 k-points): 25 s (bands at 59 k-points) and 32 s (bands at 34 k-points) on 16 vCPUs (Intel Xeon).", "PBE single point with band energies, 2 runs (20 atoms, 20 k-points): 22 s (bands at 22 k-points) and 27 s (bands at 8 k-points) on 4 vCPUs (Intel Xeon).", "Together these used 30 vCPU-minutes."]}}